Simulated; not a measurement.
{"formula": "ZnMoF6", "space_group": "P-31c", "property": "altermagnetism and spin splitting", "method": {"name": "r²SCAN+U (U = 2.7 eV on Mo)", "program": "dft", "known_error": "Its classing of a given order agreed with a second analysis for all 137 antiferromagnets in our tests, so it is as sure as the calculated order and structure."}, "notes": ["These values belong to the calculated collinear order, which may well not be the real one, and another order would have others.", "The remaining notes are on the crystal's structure and ground state.", "The gap in r²SCAN+U may be too narrow, but a U on Mo or W can also open a gap in a crystal that is really a metal.", "r²SCAN+U can choose the wrong magnetic order, or give one to a crystal that really has none."], "caution": "Some of these results are doubtful; see the notes after them.", "values": {"is_altermagnet": false, "largest_spin_moment_within_a_sphere_μB": 1.13, "best_other_order_less_best_altermagnet_meV_per_magnetic_atom": -0.4}, "structure": {"cell": {"a": 4.979, "c": 9.565}, "sites": [["Zn", "2c", "1/3", "2/3", 0.25], ["Mo", "2b", 0, 0, 0], ["F", "12i", 0.0235, 0.3269, 0.1237]], "relaxed_in": "r²SCAN+U (U = 2.7 eV on Mo)", "starting_structure": "a calculated one from the Alexandria database"}, "ground_state": {"method": "r²SCAN+U", "program": "dft", "energy_above_hull_meV_per_atom": 6, "magnetic_order": "antiferromagnetic", "kind_of_order_is_decided_in_this_method": false}, "notes_on_the_results": {"notes": ["In the calculated order, spins are parallel out to 4.78 Å, and opposed in 2/3 of the Mo–Mo pairs at 4.98 Å and in 2/3 at 6.90 Å. The real crystal's pattern can be another.", "It isn't an altermagnet, since a translation takes one spin's atoms to the other's, which makes the two spins' bands the same at every k-point. Of the orders that were searched, the best altermagnet lies within 0.5 meV per Mo of it, which is too close to rank. That compares the best order of each sort on the structure and k-points of the search's rougher runs, and so leaves out what each gains by relaxing.", "The remaining notes are on the crystal's structure and ground state.", "The crystal lies 6 meV per atom above another structure of this formula, one from the Materials Project in space group R-3.", "The magnetic order is undecided, since the lowest states are too close to rank with confidence.", "The gap depends on the order: in r²SCAN+U and on the same k-points, another state, with a net moment of 2.0 μB per formula unit, has a gap that is 0.06 eV narrower."]}}